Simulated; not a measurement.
{"formula": "La2Zr2O7", "space_group": "Fd-3m", "property": "point defect", "of": {"defect": "interstitial H"}, "method": {"name": "DD-RSH-CAM supercell at one k-point, with the atoms held where r²SCAN left them after a search in PBEsol, and corrected for its size", "program": "VASP 6.6.1, with our DFT code for the band gap and the permittivities, and pydefect 0.10.1 for the correction", "known_error": "Hydrogen's levels were 0.13 eV from measured ones on average in eight semiconductors, though in wide gaps it came out deep where a shallow state is also seen."}, "notes": ["Charges from +1 to −1 were calculated, in a supercell of 88 atoms whose images lie 10.8 Å apart. There, at one mean-value k-point, away from Γ, VASP relaxed twelve defect structures with PBEsol, and then, with r²SCAN, the best at each charge that the defect held. A relaxation stops, often at its first step in the second functional, once it is predicted to gain under 4 meV more in the first or 8 meV in the second, and that gain is counted. One that runs out of steps may have up to 50 meV left. The size correction (after Kumagai and Oba) uses a static permittivity of 30.", "Only its likeliest places were calculated, so a lower one may have been missed. Only the nearest neighbours are listed, so longer bonds may be left out.", "The remaining notes are on the crystal's structure and ground state.", "The gap in r²SCAN is typically 20 to 30% too narrow, by our tests."], "caution": "Some of these results are doubtful; see the notes after them.", "values": {"host_band_gap_eV": 6.72, "stable_charges": null, "transition_levels": [{"charges": "+1/-1", "above_valence_band_eV": null, "below_conduction_band_eV": null}]}, "structure": {"origin_choice": 2, "cell": {"a": 10.814}, "sites": [["La", "16c", 0, 0, 0], ["Zr", "16d", 0.5, 0.5, 0.5], ["O", "8a", 0.125, 0.125, 0.125], ["O", "48f", 0.4184, 0.125, 0.125]], "relaxed_in": "r²SCAN", "starting_structure": "a measured one from the Crystallography Open Database"}, "ground_state": {"method": "r²SCAN", "program": "our DFT code", "energy_above_hull_meV_per_atom": 0, "magnetic_order": "none"}, "notes_on_the_results": {"notes": ["VASP then ran DD-RSH-CAM on two of the defect's structures and on the perfect cell, with the atoms held. Those are the states that were stable in r²SCAN or might become so, and the hybrid hasn't tested any other charge. The valence-band top is the perfect cell's highest level, moved by r²SCAN's step from its k-point to the true top, and the gap of 6.7 eV is DD-RSH-CAM's by our DFT code. DD-RSH-CAM's share of exact exchange falls from 100% at short range to 22% at long range, which is the inverse of the crystal's electronic permittivity, and is half way between at 0.3 Å. Where a band edge is made of d levels whose shell isn't full, DD-RSH-CAM's gap can be far too wide: by 1 to 3 eV in the monoxides from MnO to NiO (Liu et al., 2020, J. Phys.: Condens. Matter 32, 015502). In our tests it is 0.7 eV too wide in TiO₂, whose shell is empty, and in LiCoO₂, whose cobalt has no moment, it is 6.5 eV where HSE06 gives 4.2.", "As the Fermi level rises through the gap, the defect's charge seems to go from +1 to −1. (+1/−1) isn't settled: at a charge of 0, the search for a trapped electron found only one that has at most a quarter of its orbital on any one atom, and whose depth this method can't give. Such a carrier can still be a small polaron that one atom shares with its neighbours. By r²SCAN or r²SCAN+rVV10, with the self-interaction taken out, most that we examined had over two thirds of their orbital on seven atoms. Whatever that state's energy, the charges +1 and −1 cross 4.34 eV above the valence-band top and 2.39 eV below the conduction-band bottom, so the donor level is at least that deep. The charge of −1 may not be stable at all, since the state at a charge of 0 may lie lower.", "Counting from the valence-band top, the study from r²SCAN's energies, in HSE06's gap of 5.6 eV, has (+1/−1) unsettled at 3.29 eV.", "At a charge of +1, it has 1 O at 0.97 Å. At a charge of −1, it has 4 Zr at 2.21 Å and 6 O at 2.40 Å.", "The remaining notes are on the crystal's structure and ground state.", "Learned potentials relaxed some other structures of this formula and put them higher, and DFT didn't calculate them, so one may still be lower."]}, "run_times": {"this_property": ["Our DFT code, r²SCAN DFPT permittivity and Born charges with their ground state (22 atoms, 3×3×3 k-mesh, further k-points of its own for the field's response): 9 s on 16 vCPUs (AMD EPYC).", "Our DFT code, RPA@r²SCAN dielectric matrix at one q-point with its ground state (22 atoms, 1 k-point, 1,319 empty bands, 150 eV screening cutoff): 14 s on 16 vCPUs (AMD EPYC).", "Our DFT code, DD-RSH-CAM single point (22 atoms, 16 k-points): 42 s on 16 vCPUs (Intel Xeon).", "Our DFT code, r²SCAN single point (22 atoms, 3×3×3 k-mesh): 5 s on 4 vCPUs (AMD EPYC).", "Our DFT code, HSE06 single point (22 atoms, 16 k-points): 23 s on 16 vCPUs (AMD EPYC).", "Our DFT code, r²SCAN single point with band energies (22 atoms, 4×4×4 k-mesh, bands at 4 k-points): 12 s on 4 vCPUs (AMD EPYC).", "Our DFT code, r²SCAN DFPT Γ-point phonons, permittivity and Born charges with their ground state (22 atoms, 3×3×3 k-mesh, further k-points of its own for the field's response): 35 s on 16 vCPUs (AMD EPYC).", "pydefect, finite-size charge corrections, 22 runs: 2 to 5 s each on 4 vCPUs, summing to 61 s.", "Its runs, timed or not, include those on the perfect crystal, and the semilocal search for the defect's structures."]}}